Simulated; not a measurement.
{"material": "amorphous Hf₅₀Si₃₇La₁₃ oxynitride with 13% N", "family": "amorphous high-κ oxides", "design": {"base": "Hf", "second": "La", "second_percent": 13, "third": "Si", "third_percent": 37, "fourth": null, "fourth_percent": 0, "nitrogen": 13}, "nominal_atomic_percent": {"Hf": 17.75, "La": 4.62, "N": 8.39, "O": 56.12, "Si": 13.14}, "method": "One cell of this glass, which learned potentials quenched from the melt and DFT then relaxed. One cell's values scatter about the glass's. Springs kept the hot anions from pairing. So fast a quench leaves more disorder than a real glass has, and the composition may really crystallise or unmix. VASP then calculated the cells in r²SCAN+rVV10 at one k-point, without spin. A cell counts as relaxed if no force is over 0.15 eV/Å. A learned potential proposes how the ions follow a strain or a field, and directions in which it slides are pinned. That can leave one cell's modulus a fifth too high. The moduli are Voigt's averages, an upper bound. Neighbours are counted within 1.32 times the cation's usual distance to its three nearest anions, and their means are over the cations. The mean bond length averages each kind of bond's median. The formation energy is from the elements' crystals and molecules, whose runs had their own cutoff and k-meshes, with no correction. The electrons' responses are plain r²SCAN's. The spectrum is of independent electrons on a finer mesh, with the empty bands raised by HSE06's shift. Tauc's line is fitted where α is 30,000 to 200,000 per cm, and no gap is given where it ends well below the cells' lowest transitions. The index is at 633 nm, from ε∞ in a finite field, with that spectrum's dispersion.", "check_against_measurements": {"summary": "Against measurements on dense films and bulk glasses of oxides and oxynitrides, this method's mean error, and its root-mean-square error in a change, were: density 1% low and 5% (45 cases); Young's modulus 18% low and 21% (29 cases); index 1% high and 3% (34 cases); dielectric constant κ 3% low and 37% (76 cases); Tauc gap 13% low and 23% (31 cases, and 1 with no value). Over amorphous materials of all sorts, they were 1% high and 2% for 50 bond lengths, and 1% high and 13% for 53 coordination numbers. No formation energy or thermal conductivity was compared.", "properties": {"density": {"bar": "met", "least_change_taken_as_resolved": "12%"}, "Young's modulus": {"bar": "missed, with an error in a change of 21% (23% among films), against a bar of 11% and 64% for predicting no change", "least_change_taken_as_resolved": "26%"}, "refractive index": {"bar": "missed, with an error in a change of 4.1% among films, against a bar of 3.5% and 19% for predicting no change", "least_change_taken_as_resolved": "7%"}, "dielectric constant κ": {"bar": "missed, with an error in a change of 37% (45% among films), against a bar of 15% and 90% for predicting no change", "least_change_taken_as_resolved": "57%"}, "Tauc gap": {"bar": "missed, with an error in a change of 23%, against a bar of 9% and 39% for predicting no change", "least_change_taken_as_resolved": "26%"}, "mean bond length": {"bar": "missed, with an error in a change of 2.7% among films, against a bar of 2% and 22% for predicting no change", "least_change_taken_as_resolved": "4%"}, "mean coordination number": {"bar": "missed, with an error in a change of 13% (15% among films), against a bar of 10% and 69% for predicting no change", "least_change_taken_as_resolved": "17%"}}}, "atoms_in_the_cell": {"Hf": 18, "La": 4, "N": 8, "O": 56, "Si": 13}, "density_g_per_cm3": 6.587, "youngs_modulus_gpa": 104.864, "mean_coordination": 5.257, "mean_bond_length_angstrom": 2.033, "formation_energy_ev_per_atom": -3.173, "static_dielectric_constant": 13.766, "refractive_index": 1.955, "tauc_gap_ev": 4.516, "bulk_modulus_gpa": 94.712, "shear_modulus_gpa": 39.858, "electronic_dielectric_constant": 3.715, "hse06_gap_between_levels_at_gamma_ev": 4.785, "failures": [], "structure_from_the_learned_potential": {"cubic_cell_side_angstrom": 10.915, "positions_angstrom": {"Hf": [[8.622, 2.332, 0.858], [5.976, 4.881, 5.212], [6.196, 10.405, 6.702], [1.067, 0.866, 10.38], [10.025, 8.591, 8.177], [9.57, 0.85, 7.267], [5.669, 4.901, 1.103], [2.035, 5.355, 0.952], [9.257, 5.865, 2.423], [1.169, 5.797, 8.643], [0.375, 8.395, 0.803], [8.553, 5.291, 7.066], [8.582, 7.938, 5.023], [8.439, 9.696, 10.716], [1.838, 10.895, 6.699], [3.305, 6.037, 4.325], [2.621, 8.371, 9.352], [4.862, 5.459, 8.17]], "La": [[6.388, 2.403, 9.231], [10.427, 0.098, 3.548], [3.329, 2.003, 4.156], [5.75, 0.396, 1.781]], "N": [[3.8, 4.296, 0.458], [1.522, 6.88, 10.578], [10.545, 1.611, 1.015], [9.74, 3.344, 7.375], [7.353, 3.25, 4.998], [0.466, 1.492, 6.274], [2.191, 2.027, 0.687], [7.36, 1.266, 7.284]], "O": [[1.729, 3.652, 7.412], [1.914, 10.43, 4.735], [8.718, 3.232, 9.936], [3.697, 10.754, 2.905], [7.981, 7.425, 2.99], [9.998, 9.049, 4.407], [4.319, 5.364, 6.314], [0.721, 4.099, 1.777], [6.746, 3.323, 0.601], [0.466, 4.006, 5.123], [6.561, 4.594, 3.025], [5.185, 6.883, 4.542], [2.231, 1.388, 8.778], [7.231, 7.906, 9.916], [5.925, 9.012, 3.345], [5.647, 7.31, 7.978], [3.341, 8.349, 3.876], [8.978, 10.264, 8.792], [9.861, 8.219, 10.174], [8.616, 5.835, 8.958], [4.744, 9.386, 5.755], [4.482, 8.385, 10.108], [10.888, 10.095, 7.15], [7.545, 1.813, 2.649], [3.325, 1.582, 6.566], [4.18, 3.385, 8.42], [8.868, 0.994, 5.246], [1.195, 1.882, 3.229], [2.816, 9.651, 7.889], [6.067, 0.846, 5.058], [9.793, 9.772, 1.24], [6.986, 9.226, 1.176], [6.096, 9.896, 8.675], [2.82, 6.178, 2.464], [7.708, 0.716, 0.075], [4.499, 2.361, 2.176], [0.275, 4.254, 9.644], [8.192, 5.974, 0.686], [1.38, 9.405, 2.356], [5.728, 6.874, 1.625], [9.054, 7.415, 6.937], [4.731, 1.563, 10.702], [1.448, 9.771, 10.426], [10.525, 1.607, 9.102], [4.13, 4.239, 4.169], [0.894, 7.736, 8.189], [8.957, 3.818, 2.553], [6.172, 5.491, 10.018], [9.918, 6.099, 4.455], [7.534, 9.333, 5.906], [10.781, 5.634, 6.961], [7.538, 6.083, 5.468], [1.602, 6.43, 5.205], [3.073, 6.295, 8.548], [10.829, 6.745, 1.839], [6.628, 4.532, 7.347]], "Si": [[7.568, 3.315, 3.331], [6.644, 8.029, 2.212], [4.876, 8.48, 4.471], [2.562, 9.723, 3.392], [0.902, 2.48, 1.748], [7.623, 6.283, 10.125], [2.923, 2.538, 7.847], [7.391, 1.669, 5.605], [10.083, 3.212, 9.067], [0.257, 5.614, 5.366], [3.799, 2.578, 0.688], [5.783, 8.391, 9.158], [0.351, 3.117, 6.502]]}}, "structure_relaxed_by_dft": {"cubic_cell_side_angstrom": 10.903, "positions_angstrom": {"Hf": [[8.608, 2.342, 0.864], [5.971, 4.878, 5.228], [6.154, 10.402, 6.704], [1.055, 0.849, 10.364], [10.021, 8.584, 8.161], [9.555, 0.843, 7.258], [5.617, 4.885, 1.129], [1.998, 5.356, 0.962], [9.277, 5.861, 2.418], [1.166, 5.789, 8.64], [0.37, 8.389, 0.792], [8.553, 5.288, 7.051], [8.552, 7.936, 5.018], [8.432, 9.7, 10.696], [1.843, 10.855, 6.677], [3.307, 6.02, 4.356], [2.626, 8.351, 9.333], [4.857, 5.457, 8.181]], "La": [[6.383, 2.413, 9.226], [10.424, 0.115, 3.537], [3.368, 1.967, 4.155], [5.738, 0.403, 1.75]], "N": [[3.764, 4.299, 0.413], [1.502, 6.875, 10.551], [10.526, 1.603, 1.028], [9.736, 3.327, 7.362], [7.379, 3.26, 5.011], [0.479, 1.481, 6.265], [2.172, 2.024, 0.679], [7.353, 1.267, 7.277]], "O": [[1.731, 3.652, 7.404], [1.924, 10.413, 4.711], [8.704, 3.212, 9.919], [3.7, 10.731, 2.862], [7.982, 7.406, 2.983], [9.978, 9.049, 4.418], [4.311, 5.397, 6.319], [0.695, 4.092, 1.796], [6.74, 3.348, 0.607], [0.468, 4.012, 5.111], [6.522, 4.574, 3.043], [5.189, 6.872, 4.535], [2.228, 1.396, 8.793], [7.23, 7.902, 9.906], [5.933, 8.999, 3.342], [5.641, 7.311, 7.968], [3.339, 8.325, 3.845], [8.96, 10.256, 8.762], [9.852, 8.225, 10.152], [8.601, 5.82, 8.945], [4.714, 9.392, 5.73], [4.482, 8.372, 10.111], [10.902, 10.094, 7.167], [7.526, 1.815, 2.65], [3.329, 1.566, 6.567], [4.178, 3.38, 8.406], [8.859, 0.987, 5.232], [1.221, 1.884, 3.234], [2.84, 9.643, 7.88], [6.037, 0.872, 5.057], [9.778, 9.763, 1.248], [6.997, 9.217, 1.173], [6.087, 9.902, 8.677], [2.865, 6.116, 2.47], [7.693, 0.725, 0.081], [4.493, 2.392, 2.15], [0.272, 4.242, 9.646], [8.225, 5.984, 0.684], [1.373, 9.39, 2.339], [5.729, 6.86, 1.616], [9.055, 7.405, 6.918], [4.718, 1.561, 10.678], [1.449, 9.749, 10.411], [10.508, 1.594, 9.097], [4.119, 4.207, 4.208], [0.898, 7.725, 8.17], [8.935, 3.826, 2.546], [6.156, 5.493, 10.02], [9.899, 6.098, 4.448], [7.508, 9.331, 5.92], [10.76, 5.621, 6.957], [7.536, 6.078, 5.46], [1.594, 6.446, 5.205], [3.072, 6.295, 8.547], [10.874, 6.722, 1.844], [6.614, 4.527, 7.344]], "Si": [[7.557, 3.316, 3.34], [6.648, 8.015, 2.205], [4.868, 8.467, 4.458], [2.562, 9.703, 3.367], [0.899, 2.473, 1.751], [7.616, 6.274, 10.123], [2.917, 2.53, 7.841], [7.384, 1.672, 5.6], [10.072, 3.203, 9.051], [0.253, 5.62, 5.361], [3.77, 2.584, 0.661], [5.781, 8.388, 9.154], [0.356, 3.11, 6.485]]}}, "run_times": ["melt and quench on the learned potential PET-MAD-S 1.6 (with VASP's single points, to correct its pressure), 6 runs (96 to 104 atoms): 10,088 to 12,034 s each on 4 vCPUs (AMD EPYC).", "r²SCAN+rVV10 relaxation in VASP, 6 runs (96 to 104 atoms): 587 to 8,199 s each on 16 vCPUs (AMD EPYC, Intel Xeon).", "r²SCAN response to a field in VASP, 4 runs (96 to 104 atoms): 1,869 to 2,822 s each on 16 vCPUs (AMD EPYC).", "r²SCAN+rVV10 force constants in VASP, 4 runs (96 to 104 atoms): 515 to 1,777 s each on 16 vCPUs (AMD EPYC, Intel Xeon).", "r²SCAN+rVV10 elastic constants in VASP, 6 runs (96 to 104 atoms): 830 to 3,437 s each on 16 vCPUs (AMD EPYC, Intel Xeon).", "HSE06 levels in VASP, 4 runs (96 to 104 atoms): 299 to 462 s each on 16 vCPUs (AMD EPYC).", "r²SCAN optical spectrum in VASP, 4 runs (96 to 104 atoms): 870 to 1,578 s each on 16 vCPUs (AMD EPYC)."]}